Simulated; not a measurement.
{"formula": "AcPaPt2Ge2", "space_group": "P-3m1", "property": "Bader charges", "method": {"name": "r²SCAN, with Bader's analysis of the density", "program": "our DFT code", "known_error": "In our tests on over 100 crystals, our DFT code's and VASP's mean charges of an element differed by 0.01 e in the median, and by about 0.3 e at most, in perchlorates, where our DFT code's match a calculation with all the electrons."}, "notes": ["A Bader charge is not an oxidation state: in a salt it's usually smaller, and in an alloy it also counts how the atoms share the space.", "Our own script averages the atoms' charges, and gives any maximum of the density on a bond between two like atoms of a non-metal or metalloid to those atoms.", "Electrons between the atoms, as in an electride, count as an atom's unless the density has a maximum there.", "The values leave out spin–orbit coupling.", "The remaining notes are on the crystal's structure and ground state.", "Few compounds of Pa have been made, so a missing competing phase is likelier than usual.", "DFT can miss strong correlation in the 5f bands of protactinium, so the real states at the Fermi level may be quite different."], "caution": "The crystal's structure or ground state is in some doubt; see the notes after the results.", "structure": {"cell": {"a": 4.393, "c": 7.983}, "sites": [["Ac", "1a", 0, 0, 0], ["Pa", "1b", 0, 0, 0.5], ["Pt", "2d", "1/3", "2/3", 0.2781], ["Ge", "2d", "1/3", "2/3", 0.7145]], "relaxed_in": "r²SCAN", "starting_structure": "a calculated one from the Alexandria database"}, "values": {"mean_charges_e": {"Ac": 1.79, "Pa": 1.86, "Pt": -1.38, "Ge": -0.44}, "mean_basin_volumes_Å3": {"Ac": 25.0, "Pa": 19.8, "Pt": 24.9, "Ge": 19.5}}, "ground_state": {"method": "r²SCAN", "program": "our DFT code", "energy_above_hull_meV_per_atom": 0, "magnetic_order": "none"}, "notes_on_the_results": {"notes": ["The remaining notes are on the crystal's structure and ground state.", "The ground state's bands, in r²SCAN, touch or overlap only slightly, and that functional can close a real gap.", "Spin–orbit coupling takes the ground state's density of states at the Fermi level from 0.13 to 0.19 per eV per atom."]}, "run_times": {"this_property": ["Our DFT code, r²SCAN single point with Bader charges (6 atoms, 847 k-points): 51 s on 4 vCPUs (Intel Xeon)."]}}